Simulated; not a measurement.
{"material": "amorphous Zr₅₅Hf₂₁Ti₁₅La₉ oxide", "family": "amorphous high-κ oxides", "design": {"base": "Zr", "second": "Hf", "second_percent": 21, "third": "Ti", "third_percent": 15, "fourth": "La", "fourth_percent": 9, "nitrogen": 0}, "nominal_atomic_percent": {"Hf": 7.11, "La": 3.05, "O": 66.16, "Ti": 5.08, "Zr": 18.61}, "method": "One cell of this glass, which learned potentials quenched from the melt and DFT then relaxed. One cell's values scatter about the glass's. Springs kept the hot anions from pairing. So fast a quench leaves more disorder than a real glass has, and the composition may really crystallise or unmix. VASP then calculated the cells in r²SCAN+rVV10 at one k-point, without spin. A cell counts as relaxed if no force is over 0.15 eV/Å. A learned potential proposes how the ions follow a strain or a field, and directions in which it slides are pinned. That can leave one cell's modulus a fifth too high. The moduli are Voigt's averages, an upper bound. Neighbours are counted within 1.32 times the cation's usual distance to its three nearest anions, and their means are over the cations. The mean bond length averages each kind of bond's median. The formation energy is from the elements' crystals and molecules, whose runs had their own cutoff and k-meshes, with no correction. The electrons' responses are plain r²SCAN's. The spectrum is of independent electrons on a finer mesh, with the empty bands raised by HSE06's shift. Tauc's line is fitted where α is 30,000 to 200,000 per cm, and no gap is given where it ends well below the cells' lowest transitions. The index is at 633 nm, from ε∞ in a finite field, with that spectrum's dispersion.", "check_against_measurements": {"summary": "Against measurements on dense films and bulk glasses of oxides and oxynitrides, this method's mean error, and its root-mean-square error in a change, were: density 1% low and 5% (45 cases); Young's modulus 18% low and 21% (29 cases); index 1% high and 3% (34 cases); dielectric constant κ 3% low and 37% (76 cases); Tauc gap 13% low and 23% (31 cases, and 1 with no value). Over amorphous materials of all sorts, they were 1% high and 2% for 50 bond lengths, and 1% high and 13% for 53 coordination numbers. No formation energy or thermal conductivity was compared.", "properties": {"density": {"bar": "met", "least_change_taken_as_resolved": "12%"}, "Young's modulus": {"bar": "missed, with an error in a change of 21% (23% among films), against a bar of 11% and 64% for predicting no change", "least_change_taken_as_resolved": "26%"}, "refractive index": {"bar": "missed, with an error in a change of 4.1% among films, against a bar of 3.5% and 19% for predicting no change", "least_change_taken_as_resolved": "7%"}, "dielectric constant κ": {"bar": "missed, with an error in a change of 37% (45% among films), against a bar of 15% and 90% for predicting no change", "least_change_taken_as_resolved": "57%"}, "Tauc gap": {"bar": "missed, with an error in a change of 23%, against a bar of 9% and 39% for predicting no change", "least_change_taken_as_resolved": "26%"}, "mean bond length": {"bar": "missed, with an error in a change of 2.7% among films, against a bar of 2% and 22% for predicting no change", "least_change_taken_as_resolved": "4%"}, "mean coordination number": {"bar": "missed, with an error in a change of 13% (15% among films), against a bar of 10% and 69% for predicting no change", "least_change_taken_as_resolved": "17%"}}}, "known_limit": "In the comparison with measurements, five of nine films with much La or Zr had a calculated κ of 1.6 to 1.8 times the measured one, though two of LaLuO₃ had a third too little. So a rise in κ that comes from adding either may not be real.", "atoms_in_the_cell": {"Hf": 7, "La": 4, "O": 68, "Ti": 5, "Zr": 19}, "density_g_per_cm3": 6.137, "youngs_modulus_gpa": 138.837, "mean_coordination": 6.429, "mean_bond_length_angstrom": 2.161, "formation_energy_ev_per_atom": -3.648, "bulk_modulus_gpa": 122.397, "shear_modulus_gpa": 52.953, "failures": [], "structure_from_the_learned_potential": {"cubic_cell_side_angstrom": 10.981, "positions_angstrom": {"Hf": [[0.65, 4.854, 8.069], [2.306, 2.523, 10.978], [4.725, 0.146, 1.698], [3.622, 9.628, 4.778], [4.232, 7.744, 1.409], [8.022, 4.134, 9.299], [7.486, 5.057, 3.783]], "La": [[2.321, 0.517, 7.996], [1.336, 1.016, 3.51], [4.489, 4.878, 8.855], [7.259, 6.749, 6.835]], "O": [[10.163, 9.649, 6.192], [8.913, 7.982, 8.13], [1.177, 1.539, 5.954], [3.849, 10.564, 6.512], [2.289, 7.924, 0.557], [2.38, 2.743, 2.068], [0.714, 2.865, 8.614], [3.603, 2.343, 9.133], [9.693, 5.221, 8.688], [4.396, 8.703, 3.145], [2.592, 4.804, 7.579], [5.827, 1.888, 2.405], [4.938, 10.828, 8.754], [10.966, 4.067, 6.332], [5.707, 9.776, 5.073], [7.394, 6.235, 9.354], [8.579, 9.039, 3.037], [0.887, 6.273, 9.571], [2.058, 5.237, 4.797], [1.644, 9.917, 4.422], [4.555, 9.487, 0.412], [5.747, 8.676, 7.562], [7.763, 10.748, 7.077], [7.158, 3.257, 4.777], [10.541, 3.43, 3.641], [2.89, 7.858, 5.48], [3.483, 7.293, 8.505], [7.078, 4.298, 7.462], [9.096, 2.609, 8.287], [10.705, 0.583, 8.121], [2.681, 4.466, 10.602], [10.808, 8.743, 9.584], [10.956, 7.357, 4.036], [7.816, 8.467, 5.309], [6.53, 4.776, 1.969], [0.194, 3.124, 0.285], [8.883, 5.467, 5.318], [6.214, 4.188, 10.516], [2.614, 9.635, 9.641], [9.256, 1.89, 5.905], [6.47, 10.123, 2.141], [7.435, 0.717, 4.33], [6.231, 7.454, 1.836], [0.122, 9.384, 1.42], [6.728, 9.092, 9.957], [8.461, 3.168, 2.268], [9.189, 5.799, 2.823], [10.701, 6.498, 0.76], [8.54, 2.623, 10.759], [8.703, 5.142, 0.149], [4.98, 6.869, 10.613], [4.725, 5.852, 6.57], [6.397, 6.535, 4.367], [6.506, 2.264, 8.82], [4.071, 1.537, 0.366], [1.453, 9.409, 7.282], [3.981, 0.501, 3.695], [5.709, 1.445, 6.376], [0.916, 6.77, 6.905], [1.13, 0.753, 10.556], [3.445, 5.907, 1.94], [6.405, 0.806, 0.148], [9.062, 10.88, 10.14], [2.531, 10.675, 1.651], [0.962, 5.058, 2.291], [8.545, 7.894, 0.503], [4.26, 3.464, 4.248], [10.026, 0.433, 3.676]], "Ti": [[3.026, 6.113, 6.267], [5.19, 1.378, 9.666], [1.549, 9.93, 0.392], [5.768, 10.351, 6.874], [10.812, 2.219, 6.891]], "Zr": [[1.611, 8.071, 8.713], [0.798, 8.474, 5.6], [9.403, 9.909, 8.24], [6.562, 8.483, 3.621], [7.591, 9.941, 0.393], [6.857, 6.19, 0.398], [1.71, 5.993, 0.57], [6.868, 2.879, 1.0], [7.431, 2.376, 6.903], [9.585, 6.966, 9.838], [8.691, 10.198, 4.969], [10.072, 4.354, 1.509], [10.188, 1.702, 9.893], [10.002, 7.884, 2.2], [5.418, 1.883, 4.394], [8.897, 2.054, 3.901], [2.895, 4.407, 3.154], [4.739, 8.742, 9.405], [10.731, 5.261, 4.58]]}}, "structure_relaxed_by_dft": {"cubic_cell_side_angstrom": 10.96, "positions_angstrom": {"Hf": [[0.634, 4.853, 8.029], [2.324, 2.523, 0.003], [4.723, 0.147, 1.701], [3.608, 9.607, 4.764], [4.222, 7.729, 1.402], [8.003, 4.114, 9.264], [7.464, 5.046, 3.76]], "La": [[2.317, 0.517, 7.99], [1.319, 1.011, 3.492], [4.488, 4.844, 8.837], [7.267, 6.709, 6.817]], "O": [[10.134, 9.628, 6.195], [8.892, 7.97, 8.125], [1.192, 1.522, 5.928], [3.834, 10.538, 6.503], [2.28, 7.901, 0.532], [2.374, 2.745, 2.071], [0.717, 2.866, 8.588], [3.6, 2.335, 9.128], [9.658, 5.212, 8.643], [4.382, 8.705, 3.123], [2.586, 4.796, 7.551], [5.844, 1.872, 2.429], [4.931, 10.804, 8.739], [10.938, 4.041, 6.302], [5.685, 9.747, 5.07], [7.348, 6.213, 9.305], [8.573, 9.033, 3.022], [0.873, 6.246, 9.557], [2.042, 5.248, 4.81], [1.629, 9.887, 4.402], [4.544, 9.473, 0.406], [5.746, 8.654, 7.551], [7.744, 10.76, 7.092], [7.148, 3.252, 4.776], [10.524, 3.396, 3.613], [2.881, 7.846, 5.48], [3.467, 7.269, 8.442], [7.055, 4.254, 7.444], [9.09, 2.595, 8.269], [10.698, 0.583, 8.103], [2.693, 4.46, 10.591], [10.789, 8.732, 9.578], [10.929, 7.34, 4.031], [7.81, 8.467, 5.294], [6.493, 4.781, 1.946], [0.208, 3.128, 0.285], [8.863, 5.44, 5.287], [6.191, 4.172, 10.482], [2.615, 9.609, 9.621], [9.261, 1.829, 5.884], [6.463, 10.113, 2.149], [7.403, 0.727, 4.374], [6.22, 7.452, 1.821], [0.14, 9.361, 1.422], [6.716, 9.056, 9.954], [8.411, 3.207, 2.272], [9.161, 5.798, 2.804], [10.674, 6.465, 0.759], [8.53, 2.628, 10.755], [8.679, 5.151, 0.122], [4.95, 6.853, 10.579], [4.748, 5.837, 6.566], [6.376, 6.523, 4.349], [6.525, 2.232, 8.815], [4.118, 1.591, 0.387], [1.451, 9.389, 7.274], [3.964, 0.503, 3.695], [5.683, 1.431, 6.377], [0.884, 6.756, 6.907], [1.144, 0.764, 10.534], [3.421, 5.91, 1.947], [6.403, 0.792, 0.159], [9.053, 10.87, 10.133], [2.537, 10.674, 1.635], [0.944, 5.062, 2.326], [8.534, 7.875, 0.508], [4.238, 3.476, 4.273], [9.976, 0.446, 3.609]], "Ti": [[3.051, 6.117, 6.282], [5.196, 1.372, 9.653], [1.549, 9.912, 0.381], [5.747, 10.332, 6.857], [10.802, 2.196, 6.871]], "Zr": [[1.602, 8.047, 8.708], [0.789, 8.456, 5.598], [9.379, 9.899, 8.23], [6.548, 8.473, 3.61], [7.593, 9.915, 0.409], [6.837, 6.187, 0.381], [1.698, 5.977, 0.577], [6.833, 2.87, 0.989], [7.433, 2.322, 6.884], [9.564, 6.944, 9.814], [8.691, 10.197, 4.946], [10.043, 4.346, 1.498], [10.179, 1.707, 9.876], [9.979, 7.859, 2.203], [5.386, 1.887, 4.401], [8.861, 2.071, 3.885], [2.881, 4.412, 3.164], [4.738, 8.714, 9.377], [10.729, 5.243, 4.553]]}}, "run_times": ["melt and quench on the learned potential PET-MAD-S 1.6 (with VASP's single points, to correct its pressure), 6 runs (101 to 103 atoms): 5,973 to 6,719 s each on 4 vCPUs (AMD EPYC).", "r²SCAN+rVV10 relaxation in VASP, 6 runs (101 to 103 atoms): 353 to 1,108 s each on 16 vCPUs (AMD EPYC, Intel Xeon).", "r²SCAN response to a field in VASP, 4 runs (101 to 103 atoms): 1,808 to 3,565 s each on 16 vCPUs (AMD EPYC, Intel Xeon).", "r²SCAN+rVV10 force constants in VASP, 4 runs (101 to 103 atoms): 662 to 1,409 s each on 16 vCPUs (AMD EPYC, Intel Xeon).", "r²SCAN+rVV10 elastic constants in VASP, 6 runs (101 to 103 atoms): 992 to 3,644 s each on 16 vCPUs (AMD EPYC, Intel Xeon).", "HSE06 levels in VASP, 4 runs (101 to 103 atoms): 244 to 479 s each on 16 vCPUs (AMD EPYC, Intel Xeon).", "r²SCAN optical spectrum in VASP, 4 runs (101 to 103 atoms): 771 to 1,620 s each on 16 vCPUs (AMD EPYC, Intel Xeon)."]}